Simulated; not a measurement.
{"formula": "C10H15Br2Cl3O", "space_group": "P2_1", "property": "relaxed structure and formation energy", "method": {"name": "r²SCAN+rVV10", "program": "dft", "known_error": "On molecular and organic crystals with hydrogen in our tests, none with a Hubbard U, it put 14 formation energies 0.1 eV per atom below their measured enthalpies, and made volumes 5% too small, on average. Its competing phases and elements may have used any of our builds. Put on one zero, their energies agreed within 0.13 meV per atom in nine of ten, but about one magnetic run in fifty ended in another state."}, "notes": ["The hull is built from a list of measured and predicted phases of these elements, in the same method. Most of those were relaxed by a learned potential and then loosely by DFT, which in a few left the potential's cell as it was.", "The formation energy leaves out zero-point energy, which matters with so much hydrogen.", "The cohesive energy is relative to free atoms, and not to free molecules.", "An organic compound can lie far above the hull and still keep, since its bonds change only over high barriers.", "The groups are judged by their atoms' distances, and leave out bonds to metals.", "A label such as C1 counts that element's sites, in the structure's order.", "The formation energy is relative to graphite, H₂ molecules, O₂ molecules, solid Br₂ and Cl₂ molecules.", "Our list of phases has no other structure of this formula, so none was compared.", "In a crystal of molecules, the gap in r²SCAN+rVV10 was typically 35 to 45% narrower than by G₀W₀ in our tests."], "values": {"formation_energy_eV_per_atom": -0.217, "energy_above_hull_meV_per_atom": 138, "cohesive_energy_eV_per_atom": 4.15, "band_gap_eV": 4.27, "gap_is_direct": false, "least_direct_gap_eV": 4.32, "density_g_per_cm3": 1.94, "volume_Å3_per_atom": 11.5, "magnetic_order": "none", "covalent_groups_of_non_metals_per_formula_unit": {"C10H15Br2Cl3O": 1}, "dimensions_of_bonding": 0, "is_polar": true, "nearest_neighbours_Å": {"H–O": 0.97, "C–H": 1.08, "C–C": 1.33, "C–Cl": 1.74, "C–Br": 1.97}, "neighbours": {"C1": "2 H at 1.09 Å (111° apart), 1 C at 1.51 Å and 1 Br at 1.97 Å (C–C–Br 110°)", "C2": "1 H at 1.10 Å, 1 O at 1.41 Å and 2 C at 1.51 and 1.54 Å", "C3": "3 C (1 at 1.51, 1 at 1.53 and 1 at 1.54 Å) and 1 Br at 2.02 Å", "C4 and C9": "3 H at 1.09 Å and 1 C at 1.50 to 1.51 Å", "C5 and C8": "1 H at 1.09 Å, 2 C at 1.49 to 1.53 Å (C–C–C 115 to 116°) and 1 Cl at 1.83 to 1.84 Å", "C6": "2 H at 1.09 Å (107° apart) and 2 C at 1.52 Å (C–C–C 112°)", "C7": "1 H at 1.08 Å, 1 C at 1.33 Å and 1 Cl at 1.74 Å (C–C–Cl 125°)", "C10": "3 C (1 at 1.33, 1 at 1.49 and 1 at 1.50 Å)", "H1, H3, H4, H5, H6, H7, H8, H9, H10, H11, H12, H13, H14 and H15": "1 C at 1.08 to 1.10 Å", "H2": "1 O at 0.97 Å, facing 1 Br at 2.48 Å (O–H···Br 136°)", "O": "1 H at 0.97 Å and 1 C at 1.41 Å", "Br1 and Br2": "1 C at 1.97 to 2.02 Å", "Cl1, Cl2 and Cl3": "1 C at 1.74 to 1.84 Å"}, "lowest_mixture_of_other_formulas": [{"formula": "CH4", "space_group": "I-43m", "share_of_atoms": 0.323, "formation_energy_eV_per_atom": -0.258, "structure_is_from": "the Materials Project"}, {"formula": "C", "share_of_atoms": 0.258}, {"formula": "HCl", "space_group": "Cmc2_1", "share_of_atoms": 0.194, "formation_energy_eV_per_atom": -0.632, "structure_is_from": "the Materials Project"}, {"formula": "(H3O)Br", "space_group": "R3m", "share_of_atoms": 0.161, "formation_energy_eV_per_atom": -0.827, "structure_is_from": "the Materials Project"}, {"formula": "HBr", "space_group": "Cmc2_1", "share_of_atoms": 0.065, "formation_energy_eV_per_atom": -0.264, "structure_is_from": "the Materials Project"}], "energy_above_that_mixture_meV_per_atom": 138}, "structure": {"cell": {"a": 11.127, "b": 6.122, "c": 11.63, "beta": 115.85}, "sites": [["C", "2a", 0.0165, 0, 0.3201], ["C", "2a", 0.1138, 0.5291, 0.7987], ["C", "2a", 0.1651, 0.3133, 0.8718], ["C", "2a", 0.2139, 0.1547, 0.8017], ["C", "2a", 0.2672, 0.3554, 0.01], ["C", "2a", 0.3271, 0.1536, 0.0908], ["C", "2a", 0.3878, 0.5499, 0.6063], ["C", "2a", 0.4033, 0.21, 0.2316], ["C", "2a", 0.4159, 0.8123, 0.3058], ["C", "2a", 0.4834, 0.0269, 0.3136], ["H", "2a", 0.0147, 0.8684, 0.3819], ["H", "2a", 0.0468, 0.8032, 0.8377], ["H", "2a", 0.1007, 0.9832, 0.2971], ["H", "2a", 0.1384, 0.1232, 0.705], ["H", "2a", 0.1915, 0.5816, 0.77], ["H", "2a", 0.2221, 0.4621, 0.0552], ["H", "2a", 0.2425, -0.0012, 0.8517], ["H", "2a", 0.2475, 0.0373, 0.0769], ["H", "2a", 0.3017, 0.2246, 0.796], ["H", "2a", 0.3284, 0.833, 0.3244], ["H", "2a", 0.3282, 0.4191, 0.5458], ["H", "2a", 0.3813, 0.7411, 0.2105], ["H", "2a", 0.3964, 0.0732, 0.0606], ["H", "2a", 0.466, 0.3529, 0.2443], ["H", "2a", 0.483, 0.6964, 0.3754], ["O", "2a", 0.1012, 0.6801, 0.8838], ["Br", "2a", 0.01, 0.1807, 0.8932], ["Br", "2a", 0.0566, 0.2662, 0.4257], ["Cl", "2a", 0.283, 0.2983, 0.2917], ["Cl", "2a", 0.297, 0.7896, 0.5848], ["Cl", "2a", 0.4035, 0.5199, 0.007]], "relaxed_in": "r²SCAN+rVV10", "before_relaxation": {"source": "a measured one from the Crystallography Open Database", "space_group": "P2_1", "cell": {"a": 11.234, "b": 6.241, "c": 11.785, "beta": 116.68}, "sites": [["C", "2a", 0.0139, 0, 0.3204], ["C", "2a", 0.1136, 0.53, 0.8022], ["C", "2a", 0.1649, 0.3169, 0.8745], ["C", "2a", 0.2151, 0.1636, 0.8049], ["C", "2a", 0.2685, 0.3584, 0.0134], ["C", "2a", 0.3288, 0.1581, 0.0931], ["C", "2a", 0.3872, 0.5416, 0.6087], ["C", "2a", 0.4045, 0.2115, 0.2347], ["C", "2a", 0.4118, 0.8201, 0.3085], ["C", "2a", 0.4829, 0.0276, 0.3146], ["H", "2a", 0.011, 0.8908, 0.378], ["H", "2a", 0.046, 0.7758, 0.845], ["H", "2a", 0.079, 0.9908, 0.296], ["H", "2a", 0.149, 0.1268, 0.73], ["H", "2a", 0.183, 0.5858, 0.786], ["H", "2a", 0.226, 0.4508, 0.054], ["H", "2a", 0.235, 0.0318, 0.841], ["H", "2a", 0.261, 0.0538, 0.083], ["H", "2a", 0.29, 0.2378, 0.806], ["H", "2a", 0.328, 0.8478, 0.323], ["H", "2a", 0.331, 0.4278, 0.559], ["H", "2a", 0.384, 0.7798, 0.236], ["H", "2a", 0.4, 0.0978, 0.071], ["H", "2a", 0.461, 0.3308, 0.25], ["H", "2a", 0.48, 0.7038, 0.37], ["O", "2a", 0.0958, 0.6738, 0.8853], ["Br", "2a", 0.0133, 0.1831, 0.8923], ["Br", "2a", 0.055, 0.2652, 0.4206], ["Cl", "2a", 0.2856, 0.2966, 0.2916], ["Cl", "2a", 0.2925, 0.771, 0.5909], ["Cl", "2a", 0.4033, 0.519, 0.0122]]}}, "measured": ["Measured at 90 K: a = 11.234 Å, b = 6.241 Å, c = 11.785 Å and β = 116.68° (Motti et al., Journal of natural products, 2014; COD 1556098). The relaxed volume is 3.4% smaller. In the measured cell, the relaxed fractional coordinates put every atom but H within 0.16 Å of its measured place, and every H within 0.38 Å. A measured place of H is often rough, above all where it was found with X-rays, which hardly see H and put it too near the atom that it is bonded to."], "notes_on_the_results": {"notes": ["DFT reaches this structure both by itself and after a learned potential has taken the relaxation's first steps. No distortion of lower symmetry was looked for, except any that an order of spins or orbitals brings, so the crystal may be unstable against one.", "The strongest bonds, judged by their lengths, form separate C₁₀H₁₅OBr₂Cl₃ groups, and the shortest contact between those is H–H at 2.43 Å. Between atoms other than H it is O–Br at 3.24 Å.", "No moments survive from a start with parallel spins.", "The band gap is indirect, from the zone-boundary point k = (0.5, 0, −0.5) to Γ. The least direct gap lies at Γ. Here k is in the reciprocal axes of the conventional cell."]}, "run_times": {"relaxation_and_ground_state": ["The learned potential PET-MAD, first guess at the structure, which DFT may not use (62 atoms): 54 s on 4 vCPUs (AMD EPYC).", "r²SCAN+rVV10 single point, 2 runs (62 atoms, 12 k-points, spin-polarised): 13 s each on 16 vCPUs (AMD EPYC).", "r²SCAN+rVV10 relaxation, 3 runs (62 atoms): from 51 s (54 k-points, 2 steps) to 65 s (12 k-points, 13 steps) on 16 vCPUs (Intel Xeon), summing to 2.9 min.", "r²SCAN+rVV10 single point with band energies, 3 runs (62 atoms, 16 k-points): from 11 s (bands at 11 k-points) to 25 s (bands at 47 k-points) on 16 vCPUs (AMD EPYC), summing to 51 s.", "Together these used 71 vCPU-minutes."]}}